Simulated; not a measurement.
{"formula": "Sr2Sc2O5", "space_group": "C2/m", "property": "vacancy", "of": {"defect": "Sc vacancy", "charge": 0}, "method": {"name": "r²SCAN supercell, relaxed in a fixed cell", "program": "dft", "known_error": "In 25 pure metals the vacancy's energy was 0.3 eV from the measured one on average and up to 1.1 eV off, and five vacancies other than O's in compounds with a gap were 0.2 to 1.1 eV too low; no alloy or metallic compound was checked, and of magnetic compounds only two oxides, whose O vacancies were 0.3 and 0.9 eV too high."}, "notes": ["Only the neutral defect was calculated, though in a crystal with a gap a charged one may cost less.", "The remaining notes are on the crystal's structure and ground state.", "The gap in r²SCAN is typically 20 to 30% too narrow, by our tests."], "caution": "Some of these results are doubtful; see the notes after them.", "structure": {"cell": {"a": 11.486, "b": 4.15, "c": 6.101, "beta": 114.1}, "sites": [["Sr", "4i", 0.3861, 0, 0.6888], ["Sc", "4i", 0.1429, 0, 0.8654], ["O", "2a", 0, 0, 0], ["O", "4i", 0.1483, 0, 0.5502], ["O", "4i", 0.3387, 0, 0.0712]], "relaxed_in": "r²SCAN", "starting_structure": "a calculated one from the Alexandria database"}, "values": {"formation_energy_with_its_atom_put_in_its_element_eV": null, "element_as": null, "change_of_net_moment_muB": null}, "ground_state": {"method": "r²SCAN", "program": "dft", "energy_above_hull_meV_per_atom": 92, "magnetic_order": "none"}, "notes_on_the_results": {"notes": ["Another defect let the crystal relax to a form that is 4 meV per atom lower, so the crystal is unstable at 0 K, and these numbers are for the undistorted form.", "Its energy isn't settled. Of the 34 atoms over 5.1 Å away, it moves 4 by more than the 0.5 Å that is allowed. The largest such move is O's 0.82 Å, so the supercell may be too small for it, or the crystal unstable. In a supercell of 72 atoms that repeats every 10.3 Å, the calculation gave 10.90 eV for the vacancy, against hcp Sc (space group P6_3/mmc, ferromagnetic in r²SCAN, unlike the real metal; the moments lower that metal by about 40 meV per Sc atom). Relaxed again without the vacancy, the supercell stays 0.10 eV above the undistorted crystal, so the vacancy is set against the undistorted one, with only 0.05 eV taken off for that. The cell's net moment changed by 1.00 μB. A lone vacancy's energy in this crystal may be very different, so nothing here counts as a value. A learned potential (PET-OMat) gave DFT its first guess. Eight further starting structures for DFT had a new bond between two of the vacancy's anions, or one anion moved into the empty site. One of the second kind gave the lowest form."]}, "run_times": {"this_property": ["The learned potential PET-OMat, relaxations of a supercell with a vacancy (71 atoms, 1 defect position): 3.0 min on 16 vCPUs (AMD EPYC).", "r²SCAN relaxation in a fixed cell, 23 runs (8 k-points): from 44 s (71 atoms, 12 steps) to 4.9 min (71 atoms, spin-polarised, 15 steps) on 16 vCPUs, summing to 48 min.", "r²SCAN single point, 24 runs: from 22 s (71 atoms, 8 k-points, spin-polarised) to 1.7 min (71 atoms, 16 k-points, spin-polarised) on 16 vCPUs, summing to 22 min.", "r²SCAN single point, 2 runs (9 atoms): 7 s (64 k-points) and 10 s (128 k-points) on 4 vCPUs (Intel Xeon).", "Together these used 19 vCPU-hours.", "Its runs, timed or not, include those on the perfect crystal, but not any shared ones behind its element's energy."]}}